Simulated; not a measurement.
{"film": "amorphous SiO₂", "gas": "CH₃OH", "bond": "Si–O", "reaction": "Si–O + CH₃OH → Si–OCH₃ + H–O", "method": "Plane-wave PAW DFT in VASP 6.6.1, at Γ, in fixed periodic cells with one molecule and no spin. The learned potential PET-MAD, with D3(BJ), proposed paths from each bond's roomiest sides, chose the bonds that DFT repeats, and chose the optimiser's steps. r²SCAN+rVV10 converged every minimum and saddle on its own forces at 400 eV, and relaxed down both sides of each saddle. Vibrations, and the energies that an outcome or a doubt quotes, are also at those settings. The other energies are single points at those structures, at 600 eV and with harder PAW datasets for most non-metals, in r²SCAN+rVV10, r²SCAN, rev-vdW-DF2 and PBE0-D3(BJ), of which the last three may prefer other structures. The top and the products were also tried as a triplet and with opposed spins, in r²SCAN+rVV10.", "cells": "The film is modelled by 6 periodic cells, with no surface, which were chosen from 12 for a low energy, a wide gap and few dangling bonds. First the learned potential PET-MAD-S 1.6 quenched them from the melt at a median of about 80 K/ps, with springs to keep hot anions from pairing. r²SCAN, in an earlier build of our DFT code, then aged each by keeping whichever of over 100 local disturbances lowered it, and r²SCAN+rVV10 relaxed it to zero stress. This record uses 3 of them, with their atoms relaxed again in VASP.", "atoms_in_a_cell": {"O": 72, "Si": 36}, "check_against_measurements": "These reactions missed our check against the literature, which is thin, and covers only H₂O and H₂ at Si–O, Ge–O, Si–Si and Si–N. With zero-point energies, r²SCAN+rVV10's lowest energies of reaction were 0.5 to 1.6 eV under four measured enthalpies, in silica, a sodium silicate and amorphous silicon, with one sign right. That mean error of 1.1 eV, or 530% of their size, misses both our first mark of 35% and the looser 0.3 eV that replaced it. Looking afterwards, we found each measured value between our lowest and typical ones, so these quickly made cells' most strained bonds are probably weaker than those that such measurements see. Only two of three measured orders were right, as H₂ came out harder to free from silicon than from its nitride. Two barriers met their mark of 25% on average, which says little: H₂'s release from silicon was 36% too high, and SiO₂'s typical barrier for H₂O matched a value that a model only extrapolates from the growth of cracks.", "known_errors": "In 14 such reactions of small molecules, all four functionals put the top too low against CCSD(T), by 0.16 to 0.23 eV on average (12 to 18%). So their agreement doesn't bound the error, and a rate may be 10³ to 10⁴ times too high at 25 °C, though tunnelling would raise the true one. Their energies of reaction were 0.03 to 0.05 eV off (4 to 8%). At 26 bonds in films, none of them a sulphide or selenide, our second DFT code agreed in r²SCAN+rVV10 to about 0.01 eV (1 to 2%). So did a 2×2×2 mesh, but for In₂O₃ and silicon's Si–Si, where it was 0.05 to 0.08 eV higher (3 to 13%). The search can miss the molecule's lowest pose near a bond, which leaves a barrier too low. The rest is by the learned potential. In a cell twice as wide, tops moved by 0.05 eV on average (3%) and products by 0.08 eV (13%), mostly down. The choice of random bonds leaves a typical value unsure by about 0.2 eV (11% of a top, and 27% of an energy of reaction), and a lowest value depends on these cells' few most strained bonds. In eight cases of silicon's compounds with no metal, a search with twice the effort moved no lowest or median top or energy of reaction by over 0.07 eV (7% of their mean size).", "definitions": "The molecule H–Y splits across one of the film's bonds M–X, to give M–Y and X–H. Here M is Si, X is O, and Y is the molecule's O. Energies over the free gas include the strain of making room in a cell of fixed volume, which a surface would spare, and which can outweigh the bonds' own energies in a dense film or for a large molecule. The molecule reacts alone, inside the film. A second molecule, a surface, a charge or a radical can lower the barrier greatly. Other reactions, as where H goes to an atom that isn't bonded to M, weren't searched, and may be easier or end lower. These products too may lie lower once they have moved further apart. The top is the path's highest saddle, and the barrier counts from the lowest minimum found before it, which is usually the intact molecule near the bond or bound to M. Its way through the film to that minimum isn't included, and may be the slower step. The potential also proposed other forms of the molecule and of the products near the path's two ends, and the ways between those and the path weren't followed. The energy of reaction is that of the products' lowest form found. Where the film relaxed lower once the gas was taken away, energies count from that. Rates are for one bond, by harmonic transition-state theory, with no tunnelling or back reaction. Only the molecule, M, X and X's own H vibrate, none more softly than 60 cm⁻¹. A prefactor goes with the barrier as given, and so holds the zero-point term. The rate at 1 bar is the rate once there times the chance that a molecule is there, in equilibrium with an ideal gas, and free energies have each gas at 1 bar. The film needn't last at these temperatures.", "search": "The cells have 432 such bonds. The potential searched 24 at random, and 24 more whose tops or products were their cell's lowest in a quicker look at the rest. At the random ones it found a saddle at 23 and products that didn't last at 1. Those counts aren't DFT's. At each bond with a barrier the potential then tried eight more poses of the intact molecule, and any in which the film had moved far or settled was passed over. DFT relaxed the lowest if it looked likely to add at least 0.08 eV and a tenth to the barrier, beyond any lasting change of the film at the path's start. ", "summary_eV": {"the lowest top over the free gas": {"r²SCAN+rVV10": 0.18, "r²SCAN": 0.52, "rev-vdW-DF2": 0.26, "PBE0-D3(BJ)": 0.24}, "the barrier at the bond with the lowest top": {"r²SCAN+rVV10": 0.84, "r²SCAN": 0.81, "rev-vdW-DF2": 0.79, "PBE0-D3(BJ)": 0.82}, "the lowest energy of reaction": {"r²SCAN+rVV10": -1.03, "r²SCAN": -0.68, "rev-vdW-DF2": -0.86, "PBE0-D3(BJ)": -1.0}, "a typical top over the free gas": {"r²SCAN+rVV10": 1.28, "r²SCAN": 1.67, "rev-vdW-DF2": 1.25, "PBE0-D3(BJ)": 1.38, "note": "It's over 3 bonds."}, "a typical barrier": {"r²SCAN+rVV10": 1.55, "r²SCAN": 1.56, "rev-vdW-DF2": 1.35, "PBE0-D3(BJ)": 1.55, "note": "It's over 3 bonds."}, "a typical energy of reaction": {"r²SCAN+rVV10": 0.54, "r²SCAN": 0.94, "rev-vdW-DF2": 0.53, "PBE0-D3(BJ)": 0.68, "note": "It's over 3 bonds."}}, "methods_agree_on": {"the sign of the lowest energy of reaction": true, "the sign of a typical energy of reaction": true, "the order of the bonds' tops": false, "the order of their energies of reaction": true}, "bonds": [{"cell": 1, "atoms_M_and_X": [86, 15], "chosen_for": "being typical", "outcome": "The path has one saddle. The barrier counts from another minimum of the molecule's, which lies 0.18 eV under the path's start. The products' lowest form is 0.08 eV under the path's own end.", "over_the_free_gas_and_the_bare_film_eV": {"before the top": {"r²SCAN+rVV10": -0.58, "r²SCAN": -0.2, "rev-vdW-DF2": -0.43, "PBE0-D3(BJ)": -0.46}, "top": {"r²SCAN+rVV10": 1.27, "r²SCAN": 1.66, "rev-vdW-DF2": 1.14, "PBE0-D3(BJ)": 1.41}, "products": {"r²SCAN+rVV10": 0.52, "r²SCAN": 0.92, "rev-vdW-DF2": 0.48, "PBE0-D3(BJ)": 0.66}}, "barrier_eV": {"r²SCAN+rVV10": 1.84, "r²SCAN": 1.86, "rev-vdW-DF2": 1.56, "PBE0-D3(BJ)": 1.87}, "r²SCAN+rVV10": {"zero-point_energies_to_add_eV": {"before the top": 0.06, "top": -0.04, "products": 0.07}, "top's_imaginary_wavenumber_with_the_rest_of_the_film_held_per_cm": 441, "bare_film": {"M's_neighbours_Å": "O 1.61, O 1.62, O 1.62, O 1.63", "X's_neighbours_Å": "Si 1.62, Si 1.62", "angles_at_X_from_M_degrees": [142], "distances_Å": {"M–X": 1.62}, "Bader_charges": {"M": 3.25, "X": -1.64}, "gap_at_Γ_eV": {"r²SCAN+rVV10": 6.27, "PBE0-D3(BJ)": 8.3}}, "before the top": {"distances_Å": {"M–X": 1.61, "M–Y": 3.68, "Y–H": 0.97, "X–H": 3.59}, "Bader_charges": {"M": 3.26, "X": -1.63, "Y": -1.18, "H": 0.61}, "Y's_neighbours_Å": "H 0.97, C 1.43", "gap_at_Γ_eV": {"r²SCAN+rVV10": 4.85, "PBE0-D3(BJ)": 6.88}}, "top": {"distances_Å": {"M–X": 2.0, "M–Y": 1.75, "Y–H": 1.23, "X–H": 1.16}, "Bader_charges": {"M": 3.25, "X": -1.53, "Y": -1.35, "H": 0.64}, "gap_at_Γ_eV": {"r²SCAN+rVV10": 5.98, "PBE0-D3(BJ)": 8.01}}, "products": {"distances_Å": {"M–X": 3.24, "M–Y": 1.6, "Y–H": 2.63, "X–H": 0.97}, "Bader_charges": {"M": 3.24, "X": -1.48, "Y": -1.41, "H": 0.66}, "Y's_neighbours_Å": "C 1.43, Si 1.60", "gap_at_Γ_eV": {"r²SCAN+rVV10": 5.68, "PBE0-D3(BJ)": 7.68}}, "atoms_about_M_at_the_top_Å": "Si(M) 0.00 0.00 0.00; O 0.18 1.58 0.37; O -0.02 -0.76 1.48; O 1.47 -0.63 -0.52; O(Y) -1.68 -0.41 -0.28; O(X) -0.42 0.10 -1.96; H(H) -1.37 -0.34 -1.46; Si 0.38 -2.33 1.51; C -2.70 -1.14 0.44; Si 1.15 2.73 -0.22; H -2.40 -1.27 1.47; Si -0.95 1.24 -2.99; H -2.85 -2.11 -0.05; O -1.86 2.26 -2.16; H -3.62 -0.55 0.38; O 0.33 1.92 -3.67; O -1.88 0.60 -4.12", "rates": {"25 °C": {"log10_prefactor_per_s": 13.5, "log10_rate_once_there_per_s": -17.7, "log10_rate_at_1_bar_per_s": -17.8, "its_range_over_the_methods": [-24.0, -15.1], "free_energy_of_reaction_eV": 1.12}, "400 °C": {"log10_prefactor_per_s": 12.5, "log10_rate_once_there_per_s": -1.3, "log10_rate_at_1_bar_per_s": -5.6, "its_range_over_the_methods": [-8.6, -4.6], "free_energy_of_reaction_eV": 1.79}, "900 °C": {"log10_prefactor_per_s": 12.2, "log10_rate_once_there_per_s": 4.3, "log10_rate_at_1_bar_per_s": -1.4, "its_range_over_the_methods": [-3.1, -0.8], "free_energy_of_reaction_eV": 2.64}}}}, {"cell": 2, "atoms_M_and_X": [86, 33], "chosen_for": "being typical", "outcome": "The path has 2 saddles.", "over_the_free_gas_and_the_bare_film_eV": {"before the top": {"r²SCAN+rVV10": 0.08, "r²SCAN": 0.51, "rev-vdW-DF2": 0.29, "PBE0-D3(BJ)": 0.21}, "top": {"r²SCAN+rVV10": 1.28, "r²SCAN": 1.7, "rev-vdW-DF2": 1.32, "PBE0-D3(BJ)": 1.38}, "products": {"r²SCAN+rVV10": 0.69, "r²SCAN": 1.11, "rev-vdW-DF2": 0.62, "PBE0-D3(BJ)": 0.84}}, "barrier_eV": {"r²SCAN+rVV10": 1.2, "r²SCAN": 1.19, "rev-vdW-DF2": 1.02, "PBE0-D3(BJ)": 1.18}, "r²SCAN+rVV10": {"zero-point_energies_to_add_eV": {"before the top": 0.1, "top": -0.01, "products": 0.09}, "top's_imaginary_wavenumber_with_the_rest_of_the_film_held_per_cm": 439, "each_step's_start,_saddle_and_end_over_the_path's_start,_at_the_search's_settings,_eV": [[0.0, 1.13, 1.02], [1.02, 1.04, 0.57]], "bare_film": {"M's_neighbours_Å": "O 1.62, O 1.63, O 1.63, O 1.64", "X's_neighbours_Å": "Si 1.62, Si 1.63", "angles_at_X_from_M_degrees": [126], "distances_Å": {"M–X": 1.63}, "Bader_charges": {"M": 3.26, "X": -1.63}, "gap_at_Γ_eV": {"r²SCAN+rVV10": 6.22, "PBE0-D3(BJ)": 8.25}}, "before the top": {"distances_Å": {"M–X": 1.64, "M–Y": 2.67, "Y–H": 0.97, "X–H": 2.38}, "Bader_charges": {"M": 3.27, "X": -1.63, "Y": -1.17, "H": 0.61}, "Y's_neighbours_Å": "H 0.97, C 1.42", "gap_at_Γ_eV": {"r²SCAN+rVV10": 4.79, "PBE0-D3(BJ)": 6.82}}, "top": {"distances_Å": {"M–X": 1.86, "M–Y": 1.78, "Y–H": 1.36, "X–H": 1.09}, "Bader_charges": {"M": 3.26, "X": -1.55, "Y": -1.34, "H": 0.67}, "gap_at_Γ_eV": {"r²SCAN+rVV10": 5.41, "PBE0-D3(BJ)": 7.39}}, "products": {"distances_Å": {"M–X": 3.24, "M–Y": 1.65, "Y–H": 1.51, "X–H": 0.99}, "Bader_charges": {"M": 3.26, "X": -1.5, "Y": -1.37, "H": 0.68}, "Y's_neighbours_Å": "C 1.46, Si 1.65", "gap_at_Γ_eV": {"r²SCAN+rVV10": 5.8, "PBE0-D3(BJ)": 7.79}}, "atoms_about_M_at_the_top_Å": "Si(M) 0.00 0.00 0.00; O -0.84 -0.38 1.36; O -0.71 0.96 -1.13; O 1.06 1.21 0.56; O(Y) -0.43 -1.42 -0.99; O(X) 1.36 -1.25 0.19; H(H) 0.77 -1.85 -0.50; C -1.12 -1.40 -2.22; H -2.07 -0.87 -2.11; H -0.54 -0.89 -2.99; Si 2.38 -1.55 1.43; O 1.96 -0.65 2.69; O -0.76 -3.07 1.66; H -1.32 -2.43 -2.52; O 3.79 -1.03 0.92; O 2.45 -3.13 1.73; O -1.37 -4.23 -0.70", "rates": {"25 °C": {"log10_prefactor_per_s": 14.1, "log10_rate_once_there_per_s": -6.1, "log10_rate_at_1_bar_per_s": -18.4, "its_range_over_the_methods": [-25.4, -18.4], "free_energy_of_reaction_eV": 1.34}, "400 °C": {"log10_prefactor_per_s": 13.1, "log10_rate_once_there_per_s": 4.1, "log10_rate_at_1_bar_per_s": -6.4, "its_range_over_the_methods": [-9.5, -6.4], "free_energy_of_reaction_eV": 2.07}, "900 °C": {"log10_prefactor_per_s": 12.7, "log10_rate_once_there_per_s": 7.6, "log10_rate_at_1_bar_per_s": -2.0, "its_range_over_the_methods": [-3.8, -2.0], "free_energy_of_reaction_eV": 3.0}}}}, {"cell": 3, "atoms_M_and_X": [101, 16], "chosen_for": "being typical", "outcome": "The path has one saddle. The barrier counts from another minimum of the molecule's, which lies 0.04 eV under the path's start. With the rest of the film held, the reacting atoms have no unstable vibration at the top, so their softest stands in for it, and any rate is rougher.", "over_the_free_gas_and_the_bare_film_eV": {"before the top": {"r²SCAN+rVV10": -0.33, "r²SCAN": 0.02, "rev-vdW-DF2": -0.18, "PBE0-D3(BJ)": -0.26}, "top": {"r²SCAN+rVV10": 1.29, "r²SCAN": 1.64, "rev-vdW-DF2": 1.3, "PBE0-D3(BJ)": 1.35}, "products": {"r²SCAN+rVV10": 0.41, "r²SCAN": 0.78, "rev-vdW-DF2": 0.49, "PBE0-D3(BJ)": 0.54}}, "barrier_eV": {"r²SCAN+rVV10": 1.62, "r²SCAN": 1.63, "rev-vdW-DF2": 1.47, "PBE0-D3(BJ)": 1.61}, "r²SCAN+rVV10": {"zero-point_energies_to_add_eV": {"before the top": 0.08, "top": 0.05, "products": 0.07}, "bare_film": {"M's_neighbours_Å": "O 1.59, O 1.60, O 1.61, O 1.63", "X's_neighbours_Å": "Si 1.61, Si 1.61", "angles_at_X_from_M_degrees": [158], "distances_Å": {"M–X": 1.61}, "Bader_charges": {"M": 3.27, "X": -1.64}, "gap_at_Γ_eV": {"r²SCAN+rVV10": 6.23, "PBE0-D3(BJ)": 8.24}}, "before the top": {"distances_Å": {"M–X": 1.6, "M–Y": 4.2, "Y–H": 0.97, "X–H": 4.54}, "Bader_charges": {"M": 3.27, "X": -1.64, "Y": -1.19, "H": 0.63}, "Y's_neighbours_Å": "H 0.97, C 1.42", "gap_at_Γ_eV": {"r²SCAN+rVV10": 4.56, "PBE0-D3(BJ)": 6.57}}, "top": {"distances_Å": {"M–X": 2.13, "M–Y": 1.7, "Y–H": 1.6, "X–H": 1.0}, "Bader_charges": {"M": 3.24, "X": -1.5, "Y": -1.36, "H": 0.68}, "gap_at_Γ_eV": {"r²SCAN+rVV10": 5.35, "PBE0-D3(BJ)": 7.35}}, "products": {"distances_Å": {"M–X": 3.24, "M–Y": 1.62, "Y–H": 2.13, "X–H": 0.96}, "Bader_charges": {"M": 3.25, "X": -1.46, "Y": -1.39, "H": 0.66}, "Y's_neighbours_Å": "C 1.44, Si 1.62", "gap_at_Γ_eV": {"r²SCAN+rVV10": 5.83, "PBE0-D3(BJ)": 7.83}}, "atoms_about_M_at_the_top_Å": "Si(M) 0.00 0.00 0.00; O 0.79 -0.34 -1.36; O 0.27 -1.22 1.07; O 0.94 1.12 0.80; O(Y) -1.59 -0.46 -0.40; O(X) -0.98 1.68 -0.86; H(H) -1.65 0.98 -1.09; C -1.70 -1.78 -0.97; H -1.01 -2.47 -0.48; Si 2.47 1.50 0.38; Si -0.56 -1.62 2.37; H -1.49 -1.74 -2.04; O -2.04 -0.93 2.43; H -2.71 -2.13 -0.81; Si -1.65 3.12 -0.42; O -1.28 3.49 1.12; O -3.25 2.90 -0.52; O -0.94 4.23 -1.40", "rates": {"25 °C": {"log10_prefactor_per_s": 12.5, "log10_rate_once_there_per_s": -14.8, "log10_rate_at_1_bar_per_s": -19.4, "its_range_over_the_methods": [-25.4, -19.4], "free_energy_of_reaction_eV": 1.04}, "400 °C": {"log10_prefactor_per_s": 12.2, "log10_rate_once_there_per_s": 0.1, "log10_rate_at_1_bar_per_s": -6.8, "its_range_over_the_methods": [-9.4, -6.8], "free_energy_of_reaction_eV": 1.73}, "900 °C": {"log10_prefactor_per_s": 12.1, "log10_rate_once_there_per_s": 5.1, "log10_rate_at_1_bar_per_s": -2.3, "its_range_over_the_methods": [-3.8, -2.3], "free_energy_of_reaction_eV": 2.6}}}}, {"cell": 3, "atoms_M_and_X": [102, 36], "chosen_for": "a low top", "outcome": "The path has one saddle. The barrier counts from another minimum of the molecule's, which lies 0.48 eV under the path's start. That minimum was found close by in another search, which may not be among these runs.", "over_the_free_gas_and_the_bare_film_eV": {"before the top": {"r²SCAN+rVV10": -0.66, "r²SCAN": -0.29, "rev-vdW-DF2": -0.53, "PBE0-D3(BJ)": -0.57}, "top": {"r²SCAN+rVV10": 0.18, "r²SCAN": 0.52, "rev-vdW-DF2": 0.26, "PBE0-D3(BJ)": 0.24}, "products": {"r²SCAN+rVV10": -0.74, "r²SCAN": -0.4, "rev-vdW-DF2": -0.59, "PBE0-D3(BJ)": -0.7}}, "barrier_eV": {"r²SCAN+rVV10": 0.84, "r²SCAN": 0.81, "rev-vdW-DF2": 0.79, "PBE0-D3(BJ)": 0.82}, "r²SCAN+rVV10": {"zero-point_energies_to_add_eV": {"before the top": 0.06, "top": -0.02, "products": 0.07}, "top's_imaginary_wavenumber_with_the_rest_of_the_film_held_per_cm": 727, "bare_film": {"M's_neighbours_Å": "O 1.62, O 1.63, O 1.63, O 1.64", "X's_neighbours_Å": "Si 1.64, Si 1.64", "angles_at_X_from_M_degrees": [128], "distances_Å": {"M–X": 1.64}, "Bader_charges": {"M": 3.25, "X": -1.62}, "gap_at_Γ_eV": {"r²SCAN+rVV10": 6.23, "PBE0-D3(BJ)": 8.24}}, "before the top": {"distances_Å": {"M–X": 1.63, "M–Y": 4.41, "Y–H": 0.97, "X–H": 3.32}, "Bader_charges": {"M": 3.25, "X": -1.63, "Y": -1.16, "H": 0.6}, "Y's_neighbours_Å": "H 0.97, C 1.43", "gap_at_Γ_eV": {"r²SCAN+rVV10": 4.88, "PBE0-D3(BJ)": 6.89}}, "top": {"distances_Å": {"M–X": 2.02, "M–Y": 1.73, "Y–H": 1.1, "X–H": 1.33}, "Bader_charges": {"M": 3.26, "X": -1.54, "Y": -1.36, "H": 0.66}, "gap_at_Γ_eV": {"r²SCAN+rVV10": 6.09, "PBE0-D3(BJ)": 8.1}}, "products": {"distances_Å": {"M–X": 3.42, "M–Y": 1.63, "Y–H": 1.65, "X–H": 0.98}, "Bader_charges": {"M": 3.26, "X": -1.47, "Y": -1.4, "H": 0.66}, "Y's_neighbours_Å": "C 1.44, Si 1.63", "gap_at_Γ_eV": {"r²SCAN+rVV10": 5.92, "PBE0-D3(BJ)": 7.92}}, "atoms_about_M_at_the_top_Å": "Si(M) 0.00 0.00 0.00; O -0.81 -0.85 -1.13; O -1.00 0.91 0.94; O 0.68 1.13 -0.99; O(Y) 1.58 -0.46 0.53; O(X) -0.12 -1.57 1.26; H(H) 1.17 -1.29 1.14; C 2.90 0.06 0.26; H 2.87 1.14 0.42; Si -0.71 -1.50 2.77; H 3.19 -0.18 -0.76; O -2.09 -0.65 2.77; O -1.98 -3.08 -0.27; O 0.41 -0.67 3.63; H 3.56 -0.42 0.98; O -1.03 -2.96 3.38", "rates": {"25 °C": {"log10_prefactor_per_s": 13.7, "log10_rate_once_there_per_s": -0.5, "log10_rate_at_1_bar_per_s": -0.5, "its_range_over_the_methods": [-4.5, -0.2], "free_energy_of_reaction_eV": -0.16}, "400 °C": {"log10_prefactor_per_s": 12.8, "log10_rate_once_there_per_s": 6.5, "log10_rate_at_1_bar_per_s": 2.9, "its_range_over_the_methods": [0.4, 2.9], "free_energy_of_reaction_eV": 0.47}, "900 °C": {"log10_prefactor_per_s": 12.6, "log10_rate_once_there_per_s": 9.0, "log10_rate_at_1_bar_per_s": 3.7, "its_range_over_the_methods": [2.3, 3.7], "free_energy_of_reaction_eV": 1.25}}}}, {"cell": 3, "atoms_M_and_X": [102, 71], "chosen_for": "a low top", "outcome": "The path has one saddle. The barrier counts from another minimum of the molecule's, which lies 0.37 eV under the path's start. That minimum was found close by in another search, which may not be among these runs.", "over_the_free_gas_and_the_bare_film_eV": {"before the top": {"r²SCAN+rVV10": -0.66, "r²SCAN": -0.29, "rev-vdW-DF2": -0.53, "PBE0-D3(BJ)": -0.57}, "top": {"r²SCAN+rVV10": 0.24, "r²SCAN": 0.58, "rev-vdW-DF2": 0.3, "PBE0-D3(BJ)": 0.3}, "products": {"r²SCAN+rVV10": -0.72, "r²SCAN": -0.4, "rev-vdW-DF2": -0.58, "PBE0-D3(BJ)": -0.72}}, "barrier_eV": {"r²SCAN+rVV10": 0.9, "r²SCAN": 0.87, "rev-vdW-DF2": 0.83, "PBE0-D3(BJ)": 0.87}, "r²SCAN+rVV10": {"zero-point_energies_to_add_eV": {"before the top": 0.06, "top": -0.05, "products": 0.06}, "top's_imaginary_wavenumber_with_the_rest_of_the_film_held_per_cm": 865, "bare_film": {"M's_neighbours_Å": "O 1.62, O 1.63, O 1.63, O 1.64", "X's_neighbours_Å": "Si 1.63, Si 1.64", "angles_at_X_from_M_degrees": [125], "distances_Å": {"M–X": 1.63}, "Bader_charges": {"M": 3.25, "X": -1.62}, "gap_at_Γ_eV": {"r²SCAN+rVV10": 6.23, "PBE0-D3(BJ)": 8.24}}, "before the top": {"distances_Å": {"M–X": 1.63, "M–Y": 4.41, "Y–H": 0.97, "X–H": 5.15}, "Bader_charges": {"M": 3.25, "X": -1.62, "Y": -1.16, "H": 0.6}, "Y's_neighbours_Å": "H 0.97, C 1.43", "gap_at_Γ_eV": {"r²SCAN+rVV10": 4.88, "PBE0-D3(BJ)": 6.89}}, "top": {"distances_Å": {"M–X": 1.9, "M–Y": 1.74, "Y–H": 1.21, "X–H": 1.2}, "Bader_charges": {"M": 3.26, "X": -1.55, "Y": -1.34, "H": 0.66}, "gap_at_Γ_eV": {"r²SCAN+rVV10": 6.0, "PBE0-D3(BJ)": 8.02}}, "products": {"distances_Å": {"M–X": 3.46, "M–Y": 1.63, "Y–H": 1.68, "X–H": 0.98}, "Bader_charges": {"M": 3.24, "X": -1.49, "Y": -1.38, "H": 0.68}, "Y's_neighbours_Å": "C 1.45, Si 1.63", "gap_at_Γ_eV": {"r²SCAN+rVV10": 6.06, "PBE0-D3(BJ)": 8.07}}, "atoms_about_M_at_the_top_Å": "Si(M) 0.00 0.00 0.00; O -0.66 -0.72 -1.33; O -1.04 1.10 0.67; O -0.20 -1.29 1.07; O(Y) 1.69 0.10 0.40; O(X) 0.83 1.22 -1.20; H(H) 1.77 0.84 -0.56; C 2.55 -0.91 0.98; Si -0.77 -1.24 2.56; Si -2.39 0.87 1.56; H 2.45 -1.84 0.42; H 2.26 -1.05 2.02; Si 0.43 2.34 -2.29; H 3.56 -0.53 0.92; O -0.73 1.78 -3.25; O 0.05 3.66 -1.45; O 1.64 2.77 -3.24", "rates": {"25 °C": {"log10_prefactor_per_s": 13.8, "log10_rate_once_there_per_s": -1.5, "log10_rate_at_1_bar_per_s": -1.5, "its_range_over_the_methods": [-5.4, -0.8], "free_energy_of_reaction_eV": -0.16}, "400 °C": {"log10_prefactor_per_s": 12.8, "log10_rate_once_there_per_s": 6.0, "log10_rate_at_1_bar_per_s": 2.4, "its_range_over_the_methods": [-0.2, 2.4], "free_energy_of_reaction_eV": 0.45}, "900 °C": {"log10_prefactor_per_s": 12.4, "log10_rate_once_there_per_s": 8.6, "log10_rate_at_1_bar_per_s": 3.3, "its_range_over_the_methods": [1.9, 3.3], "free_energy_of_reaction_eV": 1.23}}}}, {"cell": 3, "atoms_M_and_X": [106, 42], "chosen_for": "low products", "outcome": "The path has one saddle. The barrier counts from another minimum of the molecule's, which lies 0.24 eV under the path's start.", "over_the_free_gas_and_the_bare_film_eV": {"before the top": {"r²SCAN+rVV10": -0.66, "r²SCAN": -0.29, "rev-vdW-DF2": -0.53, "PBE0-D3(BJ)": -0.57}, "top": {"r²SCAN+rVV10": 0.59, "r²SCAN": 0.95, "rev-vdW-DF2": 0.63, "PBE0-D3(BJ)": 0.66}, "products": {"r²SCAN+rVV10": -1.03, "r²SCAN": -0.68, "rev-vdW-DF2": -0.86, "PBE0-D3(BJ)": -1.0}}, "barrier_eV": {"r²SCAN+rVV10": 1.25, "r²SCAN": 1.24, "rev-vdW-DF2": 1.16, "PBE0-D3(BJ)": 1.23}, "r²SCAN+rVV10": {"zero-point_energies_to_add_eV": {"before the top": 0.06, "top": -0.04, "products": 0.05}, "top's_imaginary_wavenumber_with_the_rest_of_the_film_held_per_cm": 614, "bare_film": {"M's_neighbours_Å": "O 1.61, O 1.62, O 1.62, O 1.64", "X's_neighbours_Å": "Si 1.62, Si 1.63", "angles_at_X_from_M_degrees": [143], "distances_Å": {"M–X": 1.62}, "Bader_charges": {"M": 3.26, "X": -1.62}, "gap_at_Γ_eV": {"r²SCAN+rVV10": 6.23, "PBE0-D3(BJ)": 8.24}}, "before the top": {"distances_Å": {"M–X": 1.62, "M–Y": 2.9, "Y–H": 0.97, "X–H": 3.66}, "Bader_charges": {"M": 3.26, "X": -1.62, "Y": -1.16, "H": 0.6}, "Y's_neighbours_Å": "H 0.97, C 1.43", "gap_at_Γ_eV": {"r²SCAN+rVV10": 4.88, "PBE0-D3(BJ)": 6.89}}, "top": {"distances_Å": {"M–X": 2.09, "M–Y": 1.76, "Y–H": 1.13, "X–H": 1.3}, "Bader_charges": {"M": 3.25, "X": -1.53, "Y": -1.32, "H": 0.64}, "gap_at_Γ_eV": {"r²SCAN+rVV10": 5.92, "PBE0-D3(BJ)": 7.91}}, "products": {"distances_Å": {"M–X": 3.57, "M–Y": 1.62, "Y–H": 2.2, "X–H": 0.97}, "Bader_charges": {"M": 3.25, "X": -1.46, "Y": -1.4, "H": 0.66}, "Y's_neighbours_Å": "C 1.44, Si 1.62", "gap_at_Γ_eV": {"r²SCAN+rVV10": 5.86, "PBE0-D3(BJ)": 7.85}}, "atoms_about_M_at_the_top_Å": "Si(M) 0.00 0.00 0.00; O 0.86 0.47 1.28; O -1.52 0.60 -0.01; O 0.73 0.93 -1.20; O(Y) 0.48 -1.45 -0.88; H(H) -0.15 -2.04 -0.15; O(X) -0.81 -1.69 0.92; C 1.87 -1.80 -1.15; Si -0.06 1.58 -2.43; H 2.28 -1.01 -1.78; H 2.43 -1.87 -0.22; Si -0.27 -2.78 1.98; O 0.96 -2.13 2.78; O -1.88 -1.79 -2.59; H 1.86 -2.75 -1.68; O 0.31 -4.05 1.16; O -1.32 -3.37 3.05", "rates": {"25 °C": {"log10_prefactor_per_s": 14.1, "log10_rate_once_there_per_s": -7.1, "log10_rate_at_1_bar_per_s": -7.1, "its_range_over_the_methods": [-11.4, -6.1], "free_energy_of_reaction_eV": -0.47}, "400 °C": {"log10_prefactor_per_s": 13.1, "log10_rate_once_there_per_s": 3.7, "log10_rate_at_1_bar_per_s": 0.1, "its_range_over_the_methods": [-2.6, 0.1], "free_energy_of_reaction_eV": 0.15}, "900 °C": {"log10_prefactor_per_s": 12.8, "log10_rate_once_there_per_s": 7.4, "log10_rate_at_1_bar_per_s": 2.2, "its_range_over_the_methods": [0.7, 2.2], "free_energy_of_reaction_eV": 0.92}}}}], "run_times": ["r²SCAN+rVV10 relaxation of the film alone, in VASP, 3 runs (108 atoms): 171 to 280 s each on 16 vCPUs (AMD EPYC, Intel Xeon).", "a search for the reaction's paths with the learned potential PET-MAD and D3(BJ), 3 runs (114 atoms): 3,958 to 4,287 s each on 8 vCPUs (AMD EPYC, Intel Xeon).", "r²SCAN+rVV10 search for the saddle and its two sides, in VASP, with the learned potential PET-MAD choosing the steps, 6 runs (114 atoms): 1,432 to 3,370 s each on 16 vCPUs (AMD EPYC, Intel Xeon).", "r²SCAN+rVV10 relaxation of the products, in VASP, with the learned potential PET-MAD choosing the steps, 6 runs (114 atoms): 210 to 533 s each on 16 vCPUs (AMD EPYC, Intel Xeon).", "r²SCAN+rVV10 relaxation of the film once the gas is taken out, in VASP, with the learned potential PET-MAD choosing the steps, 6 runs (108 atoms): 221 to 636 s each on 16 vCPUs (AMD EPYC, Intel Xeon).", "a search for the molecule's other poses with the learned potential PET-MAD and D3(BJ), 6 runs (114 atoms): 80 to 147 s each on 4 vCPUs (AMD EPYC, Intel Xeon).", "single points in r²SCAN+rVV10, then rev-vdW-DF2, then r²SCAN, then PBE0-D3(BJ), in VASP, 20 runs (6 to 114 atoms): 226 to 1,856 s each on 16 vCPUs (AMD EPYC, Intel Xeon).", "r²SCAN+rVV10 vibrations of the reacting atoms, by finite differences, in VASP, 24 runs (108 to 114 atoms): 441 to 4,601 s each on 16 vCPUs (AMD EPYC, Intel Xeon).", "r²SCAN+rVV10 single points with no spin, opposed spins and as a triplet, in VASP, 12 runs (114 atoms): 477 to 1,734 s each on 16 vCPUs (AMD EPYC, Intel Xeon).", "r²SCAN+rVV10 relaxation of the intact molecule, in VASP, with the learned potential PET-MAD choosing the steps, 2 runs (114 atoms): 306 to 367 s each on 16 vCPUs (AMD EPYC).", "r²SCAN+rVV10 relaxation and vibrations of the free gas, in VASP (6 atoms): 964 s on 16 vCPUs (AMD EPYC)."]}